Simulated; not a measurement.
{"formula": "ZnAs2", "space_group": "P2_1/c", "property": "the gap and the moments in a hybrid functional", "method": {"name": "a hybrid functional, starting from the crystal as relaxed in r²SCAN", "program": "dft", "settings": {"hybrid": "r2SCAN0"}, "run_in": "r²SCAN0", "as_run": ["The DFT code calculated the crystal as relaxed in r²SCAN, with no atom moved, in r²SCAN0, which has 25% exact exchange at every range, with the rest of exchange and correlation from r²SCAN."], "in_general": "Bands and any moments are made self-consistent in the hybrid from the ground state's magnetic order, with atoms held and without spin–orbit coupling. The less a crystal screens, the more exact exchange it needs. In our tests against 125 nonmagnetic solids' measured gaps, HSE06 was mostly nearer where PBE0 gave under 5 eV, which averaged 0.5 too wide. PBE0 was nearer above. Beyond 6.5 eV both fell short. The DFT code gives the levels and the moments, and our own scripts find the band edges among them."}, "notes": ["The DFT code calculated the crystal as relaxed in r²SCAN, with no atom moved, in r²SCAN0, which has 25% exact exchange at every range, with the rest of exchange and correlation from r²SCAN."], "values": {"band_gap_by_r²SCAN0_in_eV": 1.65}, "structure": {"cell": {"a": 9.274, "b": 7.69, "c": 8.015, "beta": 102.48}, "sites": [["Zn", "4e", 0.0817, 0.2493, 0.3946], ["Zn", "4e", 0.3888, 0.6002, 0.2232], ["As", "4e", 0.067, 0.7442, 0.8924], ["As", "4e", 0.2377, 0.5127, 0.4329], ["As", "4e", 0.2434, 0.5082, 0.9364], ["As", "4e", 0.3852, 0.5759, 0.7194]], "relaxed_in": "r²SCAN", "starting_structure": "a measured one from the Crystallography Open Database"}, "notes_on_the_results": {"notes": ["Band gap (r²SCAN0): 1.65 eV, direct, at Γ. r²SCAN's own gap is 0.52 eV, and direct."]}, "run_times": {"this_calculation": ["r²SCAN0 single point (24 atoms, 30 k-points): 37 s on 32 vCPUs (AMD EPYC).", "r²SCAN0 single point with band energies (24 atoms, 30 k-points, bands at 3 k-points): 54 s on 32 vCPUs (AMD EPYC).", "Together these used 49 vCPU-minutes."]}}